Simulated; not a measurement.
{"formula": "Cs2MgTe2", "space_group": "Ibam", "property": "spin–orbit splittings at the band edges", "method": {"name": "r²SCAN with spin–orbit coupling", "program": "dft", "known_error": "In our tests on 11 semiconductors with no atom heavier than tellurium, r²SCAN's split-off energies were typically 5% under the measured ones (in Carrier and Wei, arXiv:cond-mat/0403409), while its gaps are usually too narrow, and its spin splittings have had only one test against measurement (Sakano et al., arXiv:1205.3005)."}, "notes": ["The bands, and so the gap, were made self-consistent with spin–orbit coupling, with no atom moved.", "The crystal has an inversion, which with time reversal keeps every level twofold, so no band's spins are split.", "Coordinates of k are in the reciprocal axes of the conventional cell.", "The remaining notes are on the crystal's structure and ground state.", "The gap in r²SCAN+rVV10 is typically 20 to 30% too narrow, by our tests."], "values": {"r²SCAN_gap_without_the_coupling_eV": 2.87, "r²SCAN_gap_with_the_coupling_eV": 2.84, "valence_top_at": "zone-boundary point k = (0, 1, 0)", "conduction_bottom_at": "Γ", "valence_spin_splitting_meV": 0, "valence_spin_splitting_coefficient_α_eV_Å": 0, "conduction_spin_splitting_meV": 0, "conduction_spin_splitting_coefficient_α_eV_Å": 0}, "structure": {"cell": {"a": 7.98, "b": 15.29, "c": 7.247}, "sites": [["Cs", "8j", 0.1666, 0.3536, 0], ["Mg", "4a", 0, 0, 0.25], ["Te", "8j", 0.1868, 0.1018, 0]], "relaxed_in": "r²SCAN+rVV10", "starting_structure": "a calculated one, made by putting other elements into a structure from the Materials Project or the Crystallography Open Database and relaxing it with the learned potential PET-OMat"}, "ground_state": {"method": "r²SCAN+rVV10", "program": "dft", "energy_above_hull_meV_per_atom": 0, "magnetic_order": "none"}, "notes_on_the_results": {"notes": ["Without the coupling, neither edge is a threefold level that lies clear of the other bands, so no split-off energy is given."]}, "run_times": {"this_property": ["r²SCAN single point, 2 runs (10 atoms): 6 s (24 k-points) and 16 s (96 k-points) on 4 vCPUs (Intel Xeon 6975P-C).", "r²SCAN single point with band energies, 2 runs (10 atoms, 24 k-points): 9 s (bands at 8 k-points) and 30 s (bands at 30 k-points) on 4 vCPUs.", "r²SCAN+SOC single point with band energies (10 atoms, 24 k-points, with a search for the band edges over many further k-points): 16 s on 16 vCPUs (AMD EPYC).", "Together these used 8.3 vCPU-minutes."]}}